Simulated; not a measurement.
{"title": "On β-ZrF₄(100), one Zr atom takes 3 HCOO in exchange for the surface's halide", "sort": "ligand exchange", "process": "A model of a step in thermal atomic layer etching. Materials and reagents are varied systematically, so this pair needn't be a known or workable etch.", "surface": "β-ZrF₄(100). The reacting atom is one of the top Zr atoms, chosen for its low coordination. It starts with 6 F as neighbours, of which 1 F is terminal.", "notation": "Each energy is that of its equation's right side less the left, so it's negative where energy is released. What isn't in square brackets is a gas.", "series": [{"series": "On fluorides and fluorinated surfaces, a metal atom takes 3 HCOO in exchange for the surface's halide", "what_changes": "the surface", "here": "β-ZrF₄(100)"}, {"series": "On surfaces of ZrF₄, a metal atom takes 3 HCOO in exchange for the surface's halide", "what_changes": "the face or the site", "here": "β-ZrF₄(100)"}, {"series": "On β-ZrF₄(100), one Zr atom takes 3 of an anionic ligand in exchange for the surface's halide", "what_changes": "the ligand", "here": "HCOO"}, {"series": "On β-ZrF₄(100), one Zr atom takes one HCOO after another", "what_changes": "their number", "here": 3}], "method": {"slab": "The slab was cut from the crystal, at r²SCAN+rVV10's lattice, as a stoichiometric and nonpolar one whose ending the learned potential PET-MAD chose. Both its sides were relaxed in r²SCAN+rVV10 before its lowest atoms were held. For this record DFT relaxed all but the 54 held atoms of the slab's 160 (Zr₃₂F₁₂₈), in a periodic cell of 12.59 by 12.59 Å at 75° (1.54 nm²) that is 32.5 Å high.", "dft": "Plane-wave PAW DFT in our DFT code, with a cutoff of 570 eV (around which the plane waves fade out), the Γ point alone, Gaussian smearing of 0.02 eV and a dipole correction. Each gas is one molecule in a box, at the same cutoff. Structures were converged on r²SCAN+rVV10's own forces, to 0.03 eV/Å unless a doubt says otherwise, by our optimiser, in which a learned potential only chooses the next point. Each energy is then a single point with a search for lower electronic states, magnetic ones included. The values in HSE06-D3(BJ), rev-vdW-DF2, RPBE and ωB97M-V are such single points on r²SCAN+rVV10's structures, and not those methods' own minima or saddles. RPBE has no dispersion term, so can put a state that dispersion binds, as it does a large adsorbed molecule, far too high.", "search": "Each changed surface was searched with the potential PET-MAD-S 1.6, learned from r²SCAN without spin, with D3(BJ) added, in 432 to 624 relaxations from random starts, short hot dynamics, ligands placed anew and hops of anions. Only forms in which every ligand is whole and bonded to the reacting atom, and no other metal atom has moved by over 1.6 Å, were counted. Those counts include a deeper search, from new starts and with more moves of anions, for the surface with 2 HCOO on its Zr atom and 2 F fewer, the surface with 3 HCOO on its Zr atom and 3 F fewer and the surface without its Zr atom and 4 F. The vacancy was also searched without the limit on moves, which gained 0.1 eV at most. More starts were then made from these states' forms and their relatives' (with other ligands, or more or fewer, on this slab or a like one), and most were first relaxed and ranked with a second learned potential. Such a start led DFT to the given form of [the surface with 2 HCOO on its Zr atom and 2 F fewer]. This record's counts and times leave out that ranking, and the starts that weren't kept. Molecules' shapes and spins were searched with the learned potential OrbMol-v2. DFT relaxed the lowest one or few of each, and its own lowest is given. A lower form may exist.", "crystal": "The bulk crystal is ZrF₄ in the space group C2/c, relaxed in r²SCAN+rVV10, with a 3×3×4 mesh of k-points."}, "known_errors": ["This sort missed our check against the temperatures at which chlorosilanes and TiCl₄ begin to etch fluoride powders, which tests only an order. Over 17 cases, the energy of an atom's whole removal from one flat face in r²SCAN+rVV10 put 28 of 38 like pairs (74%) in the measured order, where the mark was 75% and chance gives 50%. Those cases rest on seven slabs, and no other ligand or sort of surface was tested.", "A search with twice the effort and another seed led DFT to a form of one of the changed surfaces over 0.1 eV lower in 11 of 46 repeated cases (by up to 1.33 eV). Those repeats were made without any deeper search. On halides, slabs with 1.5 to 2.1 times the atoms changed 12 cases' energies by 0.076 eV on average (2.1% of their mean size), and by at most 0.22. VASP, on the same structures and where it found the same total moments, changed 26 cases' energies by 0.035 eV on average (1.3% of their mean size), and by at most 0.18. A finer k-mesh changed 24 cases' energies by 0.007 eV on average (0.2% of their mean size), and by at most 0.08.", "With two or more ligands on the atom, one search alone can miss a far lower form. ", "Molecules and crystals passed our check of the changes between like cases, against measured or tabulated enthalpies, which include the vibrations that these energies lack. r²SCAN+rVV10's mean errors, with their shares of the enthalpies' mean size, were 0.17 eV (5%) for 19 sublimations of halides, 0.10 eV (9%) for 13 gaseous dimers and adducts, 0.31 eV (33%) for 9 gas reactions that each exchange two to four F for Cl (half of it from InF₃ alone) and 0.33 eV (35%) for 4 reactions that form gaseous acetylacetonates. In the first two groups its values mostly lie above the enthalpies. On r²SCAN+rVV10's structures the four shares were 4, 8, 50 and 52% in HSE06-D3(BJ); 11, 10, 39 and 46% in rev-vdW-DF2; 43, 42, 41 and 53% in RPBE; 4, 5, 35 and 24% in ωB97M-V.", "Energies are electronic ones, extrapolated to no smearing, with no zero-point, thermal or entropy terms and no spin–orbit coupling. They hold for this slab and coverage, and the slab's size wasn't varied for this case.", "These are differences between minima. No barrier was calculated, nor any decomposition of the ligands, and each gas is the one written molecule, though some would condense or form larger ones."], "values": [{"quantity": "energy to take up the last ligand from its acid", "definition": "[the surface with 2 HCOO on its Zr atom and 2 F fewer] + HCOOH → [the surface with 3 HCOO on its Zr atom and 3 F fewer] + HF", "eV": {"r²SCAN+rVV10": -0.3, "HSE06-D3(BJ)": -0.2, "rev-vdW-DF2": -0.19, "RPBE": 0.4, "ωB97M-V": -0.35}, "agreement": "The 4 methods with dispersion agree on the sign, and span 0.16 eV, or 53% of r²SCAN+rVV10's value. RPBE, without dispersion, has the opposite sign to r²SCAN+rVV10."}, {"quantity": "energy for the atom to leave with its ligands", "definition": "[the surface with 3 HCOO on its Zr atom and 3 F fewer] → [the surface without its Zr atom and 4 F] + ZrF(HCOO)₃", "eV": {"r²SCAN+rVV10": 4.98, "HSE06-D3(BJ)": 4.55, "rev-vdW-DF2": 3.83, "RPBE": 0.67, "ωB97M-V": 5.1}, "agreement": "The 4 methods with dispersion agree on the sign, and span 1.27 eV, or 26% of r²SCAN+rVV10's value. RPBE, without dispersion, has the same sign as r²SCAN+rVV10."}, {"quantity": "energy for the atom to leave as its plain halide", "definition": "[the starting surface] → [the surface without its Zr atom and 4 F] + ZrF₄", "eV": {"r²SCAN+rVV10": 3.45, "HSE06-D3(BJ)": 3.1, "rev-vdW-DF2": 2.56, "RPBE": 0.65, "ωB97M-V": 3.49}, "agreement": "The 4 methods with dispersion agree on the sign, and span 0.93 eV, or 27% of r²SCAN+rVV10's value. RPBE, without dispersion, has the same sign as r²SCAN+rVV10."}, {"quantity": "energy of the whole removal from this site", "definition": "[the starting surface] + 3 HCOOH → [the surface without its Zr atom and 4 F] + ZrF(HCOO)₃ + 3 HF", "eV": {"r²SCAN+rVV10": 3.94, "HSE06-D3(BJ)": 3.7, "rev-vdW-DF2": 3.29, "RPBE": 1.95, "ωB97M-V": 3.95}, "agreement": "The 4 methods with dispersion agree on the sign, and span 0.66 eV, or 17% of r²SCAN+rVV10's value. RPBE, without dispersion, has the same sign as r²SCAN+rVV10."}, {"quantity": "energy of the whole removal from the bulk crystal", "definition": "[one Zr atom's share of the bulk crystal] + 3 HCOOH → ZrF(HCOO)₃ + 3 HF", "eV": {"r²SCAN+rVV10": 3.09, "HSE06-D3(BJ)": 2.89, "rev-vdW-DF2": 2.61, "RPBE": 1.67, "ωB97M-V": 3.08}, "agreement": "The 4 methods with dispersion agree on the sign, and span 0.48 eV, or 16% of r²SCAN+rVV10's value. RPBE, without dispersion, has the same sign as r²SCAN+rVV10."}], "states": {"about": "All of these are r²SCAN+rVV10's, unless a key names another method. An atom's number is its place in the cell, and a bonded neighbour is any atom within about 1.3 times the sum of the covalent radii. A slab's gap and edges are those of the whole thin slab at its k-points, surface states and underside included, so they aren't the material's own. Where a molecule has no bound empty level, its LUMO is a state of its box. The dipole is the whole cell's, and is positive where its positive end is on top. Numbers differ from state to state. Positions are those of the reacting atom, its ligands and their bonded neighbours, or of the atoms around a vacancy, with the vacuum along +z.", "each": [{"state": "the starting surface", "formula": "Zr₃₂F₁₂₈", "bonded_neighbours_Å": {"Zr25": "F143 1.87, F133 2.02, F110 2.03, F119 2.04, F124 2.05, F116 2.12"}, "bonds_that_tie_it_to_the_surface_Å": {"Zr25": [2.02, 2.03, 2.04, 2.05, 2.12]}, "bader_charges_e": {"Zr25": 2.88}, "gap_eV": {"r²SCAN+rVV10": 5.56, "HSE06-D3(BJ)": 7.06}, "band_edges_from_the_vacuum_eV": {"r²SCAN+rVV10": {"highest_filled": -10.82, "lowest_empty": -5.26}, "HSE06-D3(BJ)": {"highest_filled": -11.98, "lowest_empty": -4.92}}, "dipole_e_Å": 0.01, "positions_Å": "Zr25 15.18 11.83 17.91; F110 17.09 11.22 18.23; F116 15.98 12.85 16.23; F119 13.26 11.81 17.20; F124 15.23 10.32 16.52; F133 14.82 13.74 18.44; F143 14.66 11.03 19.52"}, {"state": "the surface with 2 HCOO on its Zr atom and 2 F fewer", "formula": "Zr₃₂C₂H₂O₄F₁₂₆", "other_starts_relaxed_by_dft_lie_higher_by_eV": [0.13, 0.23, 0.23, 0.28], "bonded_neighbours_Å": {"Zr25": "F116 2.04, F119 2.05, F133 2.08, F110 2.09, F124 2.10, O163 2.07, O159 2.12"}, "bonds_that_tie_it_to_the_surface_Å": {"Zr25": [2.04, 2.05, 2.08, 2.09, 2.1]}, "ligands'_bonds_to_metal_atoms_Å": ["HCOO: O159–Zr25 2.12, O161–Zr24 2.19", "HCOO: O163–Zr25 2.07, O165–Zr21 2.23"], "rise_from_its_starting_place_Å": -0.06, "bader_charges_e": {"Zr25": 2.89, "O159": -1.26, "O161": -1.25, "O163": -1.25, "O165": -1.26, "sum over the ligands": -1.31}, "gap_eV": {"r²SCAN+rVV10": 4.63, "HSE06-D3(BJ)": 5.98}, "dipole_e_Å": 0.57}, {"state": "the surface with 3 HCOO on its Zr atom and 3 F fewer", "formula": "Zr₃₂C₃H₃O₆F₁₂₅", "other_starts_relaxed_by_dft_lie_higher_by_eV": [0.39, 0.7, 0.71, 0.79], "bonded_neighbours_Å": {"Zr25": "F146 2.08, F110 2.11, F131 2.13, F112 2.13, F123 2.15, O158 2.13, O162 2.14, O168 2.20"}, "bonds_that_tie_it_to_the_surface_Å": {"Zr25": [2.08, 2.11, 2.13, 2.13, 2.15]}, "ligands'_bonds_to_metal_atoms_Å": ["HCOO: O158–Zr25 2.13, O160–Zr24 2.17", "HCOO: O162–Zr25 2.14, O164–Zr21 2.18", "HCOO: O166–Zr23 2.07, O168–Zr25 2.20"], "rise_from_its_starting_place_Å": 0.06, "bader_charges_e": {"Zr25": 2.89, "O158": -1.26, "O160": -1.26, "O162": -1.26, "O164": -1.26, "O166": -1.25, "O168": -1.23, "sum over the ligands": -1.96}, "gap_eV": {"r²SCAN+rVV10": 4.41, "HSE06-D3(BJ)": 5.75}, "band_edges_from_the_vacuum_eV": {"r²SCAN+rVV10": {"highest_filled": -8.76, "lowest_empty": -4.35}, "HSE06-D3(BJ)": {"highest_filled": -9.72, "lowest_empty": -3.96}}, "dipole_e_Å": 0.8, "positions_Å": "Zr21 18.52 9.65 17.91; Zr23 11.25 11.22 16.99; Zr24 13.95 15.67 17.90; Zr25 15.11 11.86 17.97; F110 17.11 11.19 18.10; F112 16.04 12.97 16.40; F123 15.40 10.46 16.36; F131 13.99 13.64 17.64; F146 13.31 11.39 17.05; O158 16.13 13.24 19.23; C159 16.41 14.45 19.41; O160 15.89 15.43 18.83; H161 17.21 14.67 20.14; O162 14.90 9.97 18.95; C163 15.58 8.92 19.14; O164 16.76 8.72 18.79; H165 15.06 8.10 19.64; O166 11.59 11.70 18.98; C167 12.48 12.00 19.84; O168 13.70 12.08 19.65; H169 12.11 12.22 20.85"}, {"state": "HCOOH", "formula": "CH₂O₂", "bonded_neighbours_Å": {"H1": "O2 0.97"}, "bader_charges_e": {"H1": 0.59, "O4": -1.21}}, {"state": "HF", "formula": "HF", "bonded_neighbours_Å": {"H1": "F2 0.92"}, "bader_charges_e": {"H1": 0.72, "F2": -0.72}}, {"state": "the surface without its Zr atom and 4 F", "formula": "Zr₃₁F₁₂₄", "other_starts_relaxed_by_dft_lie_higher_by_eV": [0.0, 0.06, 0.11, 0.2], "bonded_neighbours_Å": {"F121": "Zr27 1.91", "F129": "Zr24 1.89", "F109": "Zr21 1.89", "Zr24": "F139 1.89, F129 1.89, F114 2.02, F115 2.12, F140 2.15, F120 2.17", "Zr21": "F109 1.89, F137 1.89, F138 2.05, F110 2.08, F112 2.13, F124 2.15", "Zr23": "F144 1.86, F111 2.04, F113 2.07, F116 2.07, F132 2.08, F123 2.09", "Zr26": "F89 2.03, F69 2.04, F120 2.05, F91 2.05, F67 2.09, F131 2.10, F128 2.11", "F116": "Zr23 2.07, Zr7 2.21"}, "gap_eV": {"r²SCAN+rVV10": 5.34, "HSE06-D3(BJ)": 6.87}, "dipole_e_Å": -0.05, "positions_Å": "Zr21 18.72 9.60 18.00; Zr23 11.12 11.19 16.97; Zr24 13.94 15.61 17.89; Zr26 16.74 14.57 15.05; F109 17.22 10.01 19.06; F116 12.07 10.85 15.17; F121 15.20 10.43 16.27; F129 13.27 13.93 18.42"}, {"state": "ZrF(HCOO)₃", "formula": "ZrC₃H₃O₆F", "other_starts_relaxed_by_dft_lie_higher_by_eV": [0.06], "bonded_neighbours_Å": {"Zr1": "F2 1.89, O13 2.18, O5 2.18, O7 2.19, O3 2.24, O9 2.24, O11 2.24, C8 2.56, C4 2.56, C12 2.56"}, "bader_charges_e": {"Zr1": 2.72, "F2": -0.68, "O3": -1.23, "O5": -1.23, "O7": -1.22, "O9": -1.25, "O11": -1.23, "O13": -1.23}, "homo_lumo_gap_eV": {"r²SCAN+rVV10": 5.37, "HSE06-D3(BJ)": 6.74}, "positions_Å": "Zr1 8.99 8.61 8.34; F2 9.87 7.49 7.10; O3 8.38 6.92 9.68; C4 7.21 6.97 9.19; O5 6.94 7.85 8.32; H6 6.44 6.26 9.52; O7 10.56 8.71 9.86; C8 9.85 9.46 10.59; O9 8.70 9.81 10.22; H10 10.25 9.82 11.55; O11 10.07 10.46 7.68; C12 9.05 10.81 7.03; O13 8.01 10.08 7.06; H14 9.05 11.73 6.44"}, {"state": "ZrF₄", "formula": "ZrF₄", "bonded_neighbours_Å": {"Zr1": "F5 1.90, F3 1.90, F2 1.90, F4 1.90"}, "bader_charges_e": {"Zr1": 2.75, "F5": -0.69}}]}, "run_times": ["r²SCAN+rVV10 relaxation in our DFT code, with the learned potential PET-MAD choosing the steps, 21 runs (155 to 169 atoms): 52 to 794 s each on 16 vCPUs (AMD EPYC, AMD EPYC 9755, Intel Xeon).", "r²SCAN+rVV10 single point in our DFT code, with a search for lower electronic states, 21 runs (155 to 169 atoms): 105 to 450 s each on 16 vCPUs (AMD EPYC, AMD EPYC 9755, Intel Xeon).", "search for low forms with the learned potential PET-MAD and D3(BJ), 7 runs (155 to 169 atoms): 2,053 to 6,008 s each on 16 vCPUs (AMD EPYC, Intel Xeon).", "search for low forms with the learned potential PET-MAD and D3(BJ), 3 runs (155 to 160 atoms): 2,904 to 3,748 s each on 32 vCPUs (AMD EPYC).", "rev-vdW-DF2 single point in our DFT code, with a search for lower electronic states, 5 runs (155 to 169 atoms): 51 to 337 s each on 16 vCPUs (AMD EPYC, AMD EPYC 9755, Intel Xeon).", "RPBE single point in our DFT code, with a search for lower electronic states, 5 runs (155 to 169 atoms): 42 to 162 s each on 16 vCPUs (AMD EPYC, AMD EPYC 9755, Intel Xeon).", "HSE06-D3(BJ) single point in our DFT code, with a search for lower electronic states, 2 runs (155 to 160 atoms): 21 to 23 s each on one H200.", "ωB97M-V single point in our DFT code, with a search for lower electronic states (160 atoms): 59 s on one H200.", "HSE06-D3(BJ) single point in our DFT code, with a search for lower electronic states, 2 runs (155 to 166 atoms): 22 to 25 s each on one H100.", "ωB97M-V single point in our DFT code, with a search for lower electronic states, 3 runs (155 to 166 atoms): 62 to 71 s each on one H100.", "HSE06-D3(BJ) single point in our DFT code, with a search for lower electronic states (169 atoms): 1,226 s on 16 vCPUs (Intel Xeon).", "a run of our DFT code that needed more memory (169 atoms): 2,504 s on 16 vCPUs (Intel Xeon).", "ωB97M-V single point in our DFT code, with a search for lower electronic states (169 atoms): 2,586 s on 32 vCPUs (AMD EPYC 9755).", "search for a molecule's low forms with the learned potential OrbMol-v2, 4 runs (2 to 14 atoms): 11 to 31 s each on 8 vCPUs (AMD EPYC, Intel Xeon).", "r²SCAN+rVV10 relaxation of a molecule in our DFT code, with the learned potential OrbMol-v2 choosing the steps, 5 runs (2 to 14 atoms): 12 to 46 s each on 16 vCPUs (AMD EPYC, Intel Xeon).", "r²SCAN+rVV10 single point of a molecule in our DFT code, with a search for lower electronic states, 3 runs (2 to 5 atoms): 32 to 44 s each on 8 vCPUs (AMD EPYC).", "rev-vdW-DF2 single point of a molecule in our DFT code, with a search for lower electronic states, 3 runs (2 to 5 atoms): 18 to 21 s each on 8 vCPUs (AMD EPYC).", "RPBE single point of a molecule in our DFT code, with a search for lower electronic states, 3 runs (2 to 5 atoms): 9 to 13 s each on 8 vCPUs (AMD EPYC).", "HSE06-D3(BJ) single point of a molecule in our DFT code, with a search for lower electronic states, 2 runs (2 to 5 atoms): 19 to 28 s each on 8 vCPUs (AMD EPYC).", "ωB97M-V single point of a molecule in our DFT code, with a search for lower electronic states, 2 runs (2 to 5 atoms): 66 to 72 s each on 8 vCPUs (AMD EPYC).", "r²SCAN+rVV10 single point of a molecule in our DFT code, with a search for lower electronic states, 2 runs (14 atoms): 77 to 153 s each on 16 vCPUs (AMD EPYC, Intel Xeon).", "rev-vdW-DF2 single point of a molecule in our DFT code, with a search for lower electronic states (14 atoms): 33 s on 16 vCPUs (Intel Xeon).", "RPBE single point of a molecule in our DFT code, with a search for lower electronic states (14 atoms): 18 s on 16 vCPUs (Intel Xeon).", "HSE06-D3(BJ) single point of a molecule in our DFT code, with a search for lower electronic states (14 atoms): 43 s on 16 vCPUs (AMD EPYC).", "ωB97M-V single point of a molecule in our DFT code, with a search for lower electronic states (14 atoms): 216 s on 16 vCPUs (Intel Xeon).", "HSE06-D3(BJ) single point of a molecule in our DFT code, with a search for lower electronic states (5 atoms): 12 s on one H200.", "ωB97M-V single point of a molecule in our DFT code, with a search for lower electronic states (5 atoms): 14 s on one H200.", "r²SCAN+rVV10 single point of the bulk crystal in our DFT code, with a search for lower electronic states (30 atoms): 18 s on 16 vCPUs (AMD EPYC).", "rev-vdW-DF2 single point of the bulk crystal in our DFT code, with a search for lower electronic states (30 atoms): 11 s on 16 vCPUs (AMD EPYC).", "RPBE single point of the bulk crystal in our DFT code, with a search for lower electronic states (30 atoms): 10 s on 16 vCPUs (AMD EPYC).", "HSE06-D3(BJ) single point of the bulk crystal in our DFT code, with a search for lower electronic states (30 atoms): 23 s on one H200.", "ωB97M-V single point of the bulk crystal in our DFT code, with a search for lower electronic states (30 atoms): 36 s on one H200."]}